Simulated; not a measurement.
{"formula": "PuP2IO8", "space_group": "C2/m", "property": "refractive index and optical absorption", "method": {"name": "r²SCAN by independent particles, moved to HSE06's gap, without excitons, local fields, phonons or spin–orbit coupling", "program": "dft", "known_error": "In our test on PbTe, whose gap spin–orbit coupling nearly closes, this method falsely made it a solar cell of 28% efficiency."}, "notes": ["Spin–orbit coupling, which is left out, splits a partly filled f shell, and may change the gap and this spectrum markedly.", "The onsets share the error of HSE06's gap. We have no test on such magnets, and in our tests on four magnetic dioxides of actinides HSE06 missed the measured gap by 0.3 eV on average.", "The remaining notes are on the crystal's structure and ground state.", "A partly filled 5f shell has several states in r²SCAN, and a calculation can end in one that is up to 0.1 eV per atom above the lowest, with another gap and another ranking of the magnetic orders.", "r²SCAN puts the filled 5f levels of plutonium too high and the empty ones too low, so the real gap may be much wider than r²SCAN's, as it was by 1.5 to 2 eV in our tests of three dioxides.", "The ground state's two gaps alone don't show whether spin–orbit coupling has inverted the bands.", "With spin–orbit coupling a gap in r²SCAN is usually too narrow, unless the bands are inverted, so it needn't be nearer the real one than the gap without.", "r²SCAN can choose the wrong magnetic order, or give one to a crystal that really has none."], "caution": "Some of these results are doubtful; see the notes after them.", "structure": {"cell": {"a": 9.515, "b": 5.787, "c": 8.702, "beta": 106.28}, "sites": [["Pu", "2a", 0, 0, 0], ["P", "4i", 0.3003, 0, 0.8004], ["I", "2c", 0, 0, 0.5], ["O", "4i", 0.1855, 0, 0.8926], ["O", "4i", 0.2236, 0, 0.6143], ["O", "8j", 0.1064, 0.2818, 0.166]], "relaxed_in": "r²SCAN", "starting_structure": "a calculated one from the Alexandria database"}, "values": {"refractive_index_at_long_wavelengths": 1.85, "electronic_permittivity": 3.49, "refractive_index_at_589_nm": 1.85, "refractive_index_at_589_nm_by_polarisation": {"at 9° from c": 1.43, "at 6° from b": 1.8, "nearly perpendicular to the bc plane": 2.32}, "birefringence_at_long_wavelengths": 0.477, "birefringence_at_589_nm": 0.898, "abbe_number": null, "onset_of_direct_absorption_at_1_per_μm_eV": 1.59, "onset_above_band_gap_eV": 0.04, "onset_of_direct_absorption_at_10_per_μm_eV": 1.93, "direct_absorption_at_589_nm_per_μm": 4.1, "efficiency_of_an_ideal_solar_cell_0.5_μm_thick_by_direct_absorption_percent": 28.0}, "ground_state": {"method": "r²SCAN", "program": "dft", "energy_above_hull_meV_per_atom": 65, "magnetic_order": "antiferromagnetic"}, "notes_on_the_results": {"notes": ["Spin–orbit coupling takes much of r²SCAN's gap, so this spectrum, which lacks it, may be far from the real one.", "Every transition is moved up by 1.23 eV, which makes the least direct gap 1.59 eV, as in HSE06. The band gap in HSE06 is 1.56 eV, and without phonons nothing is absorbed between the two.", "The transition across r²SCAN's least direct gap is forbidden or nearly so: its Kane energy 2|p|²/m is under 0.01 eV. No transition at that point up to 3.0 eV higher has a mean Kane energy of 1 eV.", "Some polarisation reaches 1 per μm at 1.59 eV, and at 1.92 eV all of them do, a spread of 0.33 eV. The first polarisation lies at 30° from a and the last nearly perpendicular to the ac plane, 66° apart. In between, the strongest absorption falls back to 0.78 per μm, at 1.84 eV.", "Up to 9 eV, the mean ε₂, smoothed by 0.1 eV, has 7 peaks, of which the lowest in energy and the most prominent are 1.1 at 1.9 eV, 3.5 at 2.7 eV, 1.7 at 6.9 eV and 3.3 at 8.1 eV.", "Light of 589 nm lies above the direct gap, so the index there is the real part of a complex one, which we haven't tested and which can change fast with the wavelength. The mean index doesn't rise from 656 nm to 486, where it is 2.24 and 2.16, so it has no Abbe number.", "The mean indices, the absorption, its onsets and the efficiency are from n and k averaged over the three principal polarisations, whose permittivities are the eigenvalues of the complex tensor. The electronic permittivity is the mean of those eigenvalues in the static limit, and so needn't be the mean index squared. At 589 nm the three polarisations have indices of 1.43, 1.80 and 2.32, and coefficients 4πk/λ of 1.2, 1.4 and 9.6 per μm. The onsets that are given for single polarisations are for linear ones, which needn't be these. Where the polarisations differ much, a real film or powder can be far from their mean, depending on its grains' size and orientation.", "Sunlight (AM1.5G) offers 27.0 mA/cm² above the band gap of 1.56 eV, of which a film 500 nm thick on a mirror, with no reflection at its front, absorbs 24.2. With only the radiative loss of a perfect absorber with that gap, a film's efficiency would be 28.0%. That is as uncertain as the absorption near the edge.", "The shift exceeds the gap that it corrects, so the strength of the absorption near the edge is uncertain. Where that absorption is strong, the index is uncertain too, even at long wavelengths. In a magnet one shift for all transitions is crude, and those within an ion's own shell, which colour many such crystals, are missing. Its magnetic order, with its orbitals, has less symmetry than the given structure, and so adds to any difference between polarisations. Domains, or warmth, would average that part out. Local fields, which are strong in a molecule or a molecular ion, would lower the index most along its bonds, and can halve the birefringence. With Pu, spin–orbit coupling could lower the edge by anything from almost nothing to about 1.2 eV, and no value from this spectrum is corrected for that. If p, d or f levels of Pu and I form a band edge, spin–orbit coupling mixes them, which can brighten a weak or forbidden transition, though not one that parity forbids, and can shrink the spread between polarisations. r²SCAN misplaces the f levels of Pu, so the transitions from or to them are unreliable.", "The remaining notes are on the crystal's structure and ground state.", "The ground state's moments on plutonium are the spins alone, without the orbital moments that spin–orbit coupling brings. The real moments on plutonium, and their order, may be quite different, or they may vanish."]}, "run_times": {"this_property": ["HSE06 single point with band energies, 2 runs (24 atoms, 16 k-points, bands at 6 k-points, spin-polarised): 26 to 29 min each on 16 vCPUs (Intel Xeon).", "PBEsol+U single point, 2 runs (24 atoms, 6 k-points, spin-polarised): 52 s to 2.7 min each on 4 vCPUs (Intel Xeon).", "PBEsol+U search for the lowest filling of the orbitals (24 atoms, 6 k-points, spin-polarised, light settings): 86 s on 4 vCPUs (Intel Xeon).", "HSE06 single point with band energies, with its SCF unconverged (24 atoms, 16 k-points, bands at 6 k-points, spin-polarised): 3.1 min on 16 vCPUs (Intel Xeon).", "r²SCAN single point with independent-particle optics, 2 runs (24 atoms, 240 k-points, spin-polarised): 23 min (1 k-point for the optics, 53 empty bands) and 96 min (114 empty bands, k·p interpolation between the k-points) on 16 vCPUs (Intel Xeon).", "Together these used 48 vCPU-hours."]}}